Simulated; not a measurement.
{"material": "amorphous Ga₀.₈Si₀.₂O₁.₃₇N₀.₁₅ on GaN", "family": "amorphous insulators on GaN and silicon carbide", "design": {"channel": "GaN", "host": "Ga", "guest": "Si", "share": 0.2, "nitrogen": 0.1}, "what": "one periodic stack of amorphous Ga₀.₈Si₀.₂O₁.₃₇N₀.₁₅ and GaN(0001), with two interfaces", "formula": "Ga160H18N128O77Si10", "method": "Quenched from the melt with the learned potential PET-MAD, and partly relaxed in r²SCAN with the channel's inner planes held. The barriers use this stack's line-up, HSE06 edges for the channel, and dielectric-dependent PBE0 edges for the vibrating glass. The channel is two mirrored halves, whose backs are capped with hydrogen and face each other across a gap.", "check_against_measurements": {"summary": "Barriers for holes were compared with 18 photoemission values from three groups, mostly of simple oxides on GaN. A change of insulator within one group's values was 0.63 eV off, against 1.03 eV for predicting no change, but among the metal oxides alone it was hardly better than predicting no change. Barriers for electrons failed the same check (1.6 eV off, no better than no change), and oxynitrides, the interface's own dipole and the other properties are unchecked.", "properties": {"barrier for holes": {"bar": "missed, with an error in a change of 0.63 eV, where 0.5 was allowed and predicting no change gives 1.03", "least_change_taken_as_resolved": "0.65 eV"}}, "failed": {"barrier for electrons": "an error in a change of 1.63 eV, against a bar of 0.50 and 1.60 for predicting no change"}}, "known_limit": "Against 12 measured cases on GaN and SiC, ten of this method's conduction edges were within about 0.8 eV, as often high as low. MgO's was about 3 eV too low, and that of an oxide of Al and Ti 1.5 eV too high. So a change in the barrier for electrons between insulators was no better than predicting none.", "caveats": ["By our own rule, a cell is partly crystallised if its cations' strongest Bragg peak is over half a perfect crystal's. Glassy ones have 0.15 to 0.4 of it, and some lie between.", "The hybrid's gaps of these glasses can miss those of real films by about 2 eV either way. Silica's is 9.9 eV against a measured 8.9 (Afanas'ev and Stesmans, 2000), and MgO's barriers on GaN are 2.3 eV for holes and 0.1 for electrons, against a measured 1.2 and 2.8 (Supardan and colleagues, 2019)."], "against_photoemission": "This very pair wasn't compared. In the check's Ga₂O₃ on GaN, the insulator's conduction edge over the channel's valence edge is 0.38 eV below one group's measured value, and the barrier for holes is within 0.1 eV of one group's measured value. Nitrogen moves the valence edge, and this design may miss by another amount.", "quench_ps": 14.1, "partly_crystallised": false, "strongest_bragg_peak_of_the_cations": 0.188, "barriers_ev": {"electrons": 1.39, "holes": 0.559}, "r2scan_gap_at_one_k_point_ev": 1.197, "largest_force_left_ev_angstrom": 0.289, "structure_from_learned_potential": {"lattice_angstrom": [[9.567, 5.524, 0.0], [-9.567, 5.524, 0.0], [0.0, 0.0, 47.431]], "sites_fractional": [["Ga", 0.9985, 0.4984, 0.591], ["Ga", 0.1654, 0.8361, 0.588], ["Ga", 0.0004, 0.0005, 0.5903], ["Ga", 0.1701, 0.3382, 0.5896], ["Ga", 0.3307, 0.6673, 0.5886], ["Ga", 0.3331, 0.1674, 0.5906], ["Ga", 0.5, 0.5052, 0.5909], ["Ga", 0.6616, 0.8386, 0.5921], ["Ga", 0.4969, 0.9996, 0.5909], ["Ga", 0.6678, 0.3385, 0.5929], ["Ga", 0.8308, 0.665, 0.5932], ["Ga", 0.8342, 0.1636, 0.5912], ["N", 0.1629, 0.667, 0.5776], ["N", 0.3337, 0.002, 0.5765], ["N", 0.1663, 0.169, 0.578], ["N", 0.3327, 0.5025, 0.576], ["N", 0.4953, 0.8336, 0.5771], ["N", 0.4981, 0.3361, 0.5782], ["N", 0.6679, 0.6733, 0.579], ["N", 0.8336, 0.998, 0.5777], ["N", 0.6674, 0.1677, 0.5793], ["N", 0.8346, 0.5012, 0.5781], ["N", 0.9955, 0.832, 0.5777], ["N", 0.0001, 0.3338, 0.5777], ["Ga", 0.1658, 0.6661, 0.5361], ["Ga", 0.3341, 0.0006, 0.5359], ["Ga", 0.1668, 0.167, 0.5365], ["Ga", 0.3336, 0.5001, 0.5357], ["Ga", 0.5, 0.8337, 0.5362], ["Ga", 0.5001, 0.3339, 0.537], ["Ga", 0.6674, 0.6681, 0.5374], ["Ga", 0.8332, 0.9995, 0.5366], ["Ga", 0.6671, 0.1674, 0.5374], ["Ga", 0.8333, 0.5002, 0.537], ["Ga", 0.9981, 0.8324, 0.5365], ["Ga", 0.9999, 0.3335, 0.5366], ["N", 0.0, 0.5, 0.5233], ["N", 0.1667, 0.8333, 0.5233], ["N", 0.0, 0.0, 0.5233], ["N", 0.1667, 0.3333, 0.5233], ["N", 0.3333, 0.6667, 0.5233], ["N", 0.3333, 0.1667, 0.5233], ["N", 0.5, 0.5, 0.5233], ["N", 0.6667, 0.8333, 0.5233], ["N", 0.5, 0.0, 0.5233], ["N", 0.6667, 0.3333, 0.5233], ["N", 0.8333, 0.6667, 0.5233], ["N", 0.8333, 0.1667, 0.5233], ["Ga", 0.0, 0.5, 0.482], ["Ga", 0.1667, 0.8333, 0.482], ["Ga", 0.0, 0.0, 0.482], ["Ga", 0.1667, 0.3333, 0.482], ["Ga", 0.3333, 0.6667, 0.482], ["Ga", 0.3333, 0.1667, 0.482], ["Ga", 0.5, 0.5, 0.482], ["Ga", 0.6667, 0.8333, 0.482], ["Ga", 0.5, 0.0, 0.482], ["Ga", 0.6667, 0.3333, 0.482], ["Ga", 0.8333, 0.6667, 0.482], ["Ga", 0.8333, 0.1667, 0.482], ["N", 0.1667, 0.6667, 0.4685], ["N", 0.3333, 1.0, 0.4685], ["N", 0.1667, 0.1667, 0.4685], ["N", 0.3333, 0.5, 0.4685], ["N", 0.5, 0.8333, 0.4685], ["N", 0.5, 0.3333, 0.4685], ["N", 0.6667, 0.6667, 0.4685], ["N", 0.8333, 1.0, 0.4685], ["N", 0.6667, 0.1667, 0.4685], ["N", 0.8333, 0.5, 0.4685], ["N", 0.0, 0.8333, 0.4685], ["N", 1.0, 0.3333, 0.4685], ["Ga", 0.1667, 0.6667, 0.4273], ["Ga", 0.3333, 1.0, 0.4273], ["Ga", 0.1667, 0.1667, 0.4273], ["Ga", 0.3333, 0.5, 0.4273], ["Ga", 0.5, 0.8333, 0.4273], ["Ga", 0.5, 0.3333, 0.4273], ["Ga", 0.6667, 0.6667, 0.4273], ["Ga", 0.8333, 1.0, 0.4273], ["Ga", 0.6667, 0.1667, 0.4273], ["Ga", 0.8333, 0.5, 0.4273], ["Ga", 0.0, 0.8333, 0.4273], ["Ga", 1.0, 0.3333, 0.4273], ["N", 0.0, 0.5, 0.4138], ["N", 0.1667, 0.8333, 0.4138], ["N", 0.0, 0.0, 0.4138], ["N", 0.1667, 0.3333, 0.4138], ["N", 0.3333, 0.6667, 0.4138], ["N", 0.3333, 0.1667, 0.4138], ["N", 0.5, 0.5, 0.4138], ["N", 0.6667, 0.8333, 0.4138], ["N", 0.5, 0.0, 0.4138], ["N", 0.6667, 0.3333, 0.4138], ["N", 0.8333, 0.6667, 0.4138], ["N", 0.8333, 0.1667, 0.4138], ["Ga", 0.0, 0.5, 0.3725], ["Ga", 0.1667, 0.8333, 0.3725], ["Ga", 0.0, 0.0, 0.3725], ["Ga", 0.1667, 0.3333, 0.3725], ["Ga", 0.3333, 0.6667, 0.3725], ["Ga", 0.3333, 0.1667, 0.3725], ["Ga", 0.5, 0.5, 0.3725], ["Ga", 0.6667, 0.8333, 0.3725], ["Ga", 0.5, 0.0, 0.3725], ["Ga", 0.6667, 0.3333, 0.3725], ["Ga", 0.8333, 0.6667, 0.3725], ["Ga", 0.8333, 0.1667, 0.3725], ["N", 0.1667, 0.6667, 0.359], ["N", 0.3333, 1.0, 0.359], ["N", 0.1667, 0.1667, 0.359], ["N", 0.3333, 0.5, 0.359], ["N", 0.5, 0.8333, 0.359], ["N", 0.5, 0.3333, 0.359], ["N", 0.6667, 0.6667, 0.359], ["N", 0.8333, 1.0, 0.359], ["N", 0.6667, 0.1667, 0.359], ["N", 0.8333, 0.5, 0.359], ["N", 0.0, 0.8333, 0.359], ["N", 1.0, 0.3333, 0.359], ["H", 0.3333, 1.0, 0.3375], ["H", 0.1667, 0.1667, 0.3375], ["H", 0.3333, 0.5, 0.3375], ["H", 0.5, 0.8333, 0.3375], ["H", 0.6667, 0.6667, 0.3375], ["H", 0.6667, 0.1667, 0.3375], ["H", 0.8333, 0.5, 0.3375], ["H", 0.0, 0.8333, 0.3375], ["H", 1.0, 0.3333, 0.3375], ["Ga", 0.0017, 0.4975, 0.0016], ["Ga", 0.1664, 0.826, 0.001], ["Ga", 0.0046, 0.9964, 0.0014], ["Ga", 0.1669, 0.3282, 0.0024], ["Ga", 0.3342, 0.6664, 0.0], ["Ga", 0.34, 0.167, 0.0004], ["Ga", 0.4994, 0.5007, 0.0005], ["Ga", 0.6713, 0.8337, 0.0005], ["Ga", 0.5074, 0.9976, 0.9978], ["Ga", 0.6702, 0.3309, 0.9996], ["Ga", 0.833, 0.6636, 0.9983], ["Ga", 0.8327, 0.1623, 0.0025], ["N", 0.1671, 0.6626, 0.0148], ["N", 0.3369, 0.9963, 0.0112], ["N", 0.1723, 0.1637, 0.0143], ["N", 0.3323, 0.4983, 0.0133], ["N", 0.5013, 0.8303, 0.0135], ["N", 0.5034, 0.3347, 0.0134], ["N", 0.6674, 0.6648, 0.013], ["N", 0.8408, 0.0001, 0.0146], ["N", 0.6672, 0.1648, 0.0141], ["N", 0.8357, 0.499, 0.013], ["N", 0.0012, 0.8283, 0.0139], ["N", 1.0, 0.3307, 0.0141], ["Ga", 0.1669, 0.6662, 0.0554], ["Ga", 0.3345, 0.9995, 0.054], ["Ga", 0.1674, 0.1658, 0.0553], ["Ga", 0.3338, 0.5006, 0.0548], ["Ga", 0.5003, 0.8334, 0.0544], ["Ga", 0.5008, 0.3338, 0.0546], ["Ga", 0.6672, 0.6667, 0.0544], ["Ga", 0.8344, 0.9998, 0.0553], ["Ga", 0.666, 0.1664, 0.0549], ["Ga", 0.8333, 0.5001, 0.0544], ["Ga", 0.9997, 0.8321, 0.0548], ["Ga", 0.9996, 0.3331, 0.0554], ["N", 0.0, 0.5, 0.0683], ["N", 0.1667, 0.8333, 0.0683], ["N", 0.0, 0.0, 0.0683], ["N", 0.1667, 0.3333, 0.0683], ["N", 0.3333, 0.6667, 0.0683], ["N", 0.3333, 0.1667, 0.0683], ["N", 0.5, 0.5, 0.0683], ["N", 0.6667, 0.8333, 0.0683], ["N", 0.5, 0.0, 0.0683], ["N", 0.6667, 0.3333, 0.0683], ["N", 0.8333, 0.6667, 0.0683], ["N", 0.8333, 0.1667, 0.0683], ["Ga", 0.0, 0.5, 0.1095], ["Ga", 0.1667, 0.8333, 0.1095], ["Ga", 0.0, 0.0, 0.1095], ["Ga", 0.1667, 0.3333, 0.1095], ["Ga", 0.3333, 0.6667, 0.1095], ["Ga", 0.3333, 0.1667, 0.1095], ["Ga", 0.5, 0.5, 0.1095], ["Ga", 0.6667, 0.8333, 0.1095], ["Ga", 0.5, 0.0, 0.1095], ["Ga", 0.6667, 0.3333, 0.1095], ["Ga", 0.8333, 0.6667, 0.1095], ["Ga", 0.8333, 0.1667, 0.1095], ["N", 0.1667, 0.6667, 0.123], ["N", 0.3333, 1.0, 0.123], ["N", 0.1667, 0.1667, 0.123], ["N", 0.3333, 0.5, 0.123], ["N", 0.5, 0.8333, 0.123], ["N", 0.5, 0.3333, 0.123], ["N", 0.6667, 0.6667, 0.123], ["N", 0.8333, 1.0, 0.123], ["N", 0.6667, 0.1667, 0.123], ["N", 0.8333, 0.5, 0.123], ["N", 0.0, 0.8333, 0.123], ["N", 1.0, 0.3333, 0.123], ["Ga", 0.1667, 0.6667, 0.1643], ["Ga", 0.3333, 1.0, 0.1643], ["Ga", 0.1667, 0.1667, 0.1643], ["Ga", 0.3333, 0.5, 0.1643], ["Ga", 0.5, 0.8333, 0.1643], ["Ga", 0.5, 0.3333, 0.1643], ["Ga", 0.6667, 0.6667, 0.1643], ["Ga", 0.8333, 1.0, 0.1643], ["Ga", 0.6667, 0.1667, 0.1643], ["Ga", 0.8333, 0.5, 0.1643], ["Ga", 0.0, 0.8333, 0.1643], ["Ga", 1.0, 0.3333, 0.1643], ["N", 0.0, 0.5, 0.1778], ["N", 0.1667, 0.8333, 0.1778], ["N", 0.0, 0.0, 0.1778], ["N", 0.1667, 0.3333, 0.1778], ["N", 0.3333, 0.6667, 0.1778], ["N", 0.3333, 0.1667, 0.1778], ["N", 0.5, 0.5, 0.1778], ["N", 0.6667, 0.8333, 0.1778], ["N", 0.5, 0.0, 0.1778], ["N", 0.6667, 0.3333, 0.1778], ["N", 0.8333, 0.6667, 0.1778], ["N", 0.8333, 0.1667, 0.1778], ["Ga", 0.0, 0.5, 0.219], ["Ga", 0.1667, 0.8333, 0.219], ["Ga", 0.0, 0.0, 0.219], ["Ga", 0.1667, 0.3333, 0.219], ["Ga", 0.3333, 0.6667, 0.219], ["Ga", 0.3333, 0.1667, 0.219], ["Ga", 0.5, 0.5, 0.219], ["Ga", 0.6667, 0.8333, 0.219], ["Ga", 0.5, 0.0, 0.219], ["Ga", 0.6667, 0.3333, 0.219], ["Ga", 0.8333, 0.6667, 0.219], ["Ga", 0.8333, 0.1667, 0.219], ["N", 0.1667, 0.6667, 0.2325], ["N", 0.3333, 1.0, 0.2325], ["N", 0.1667, 0.1667, 0.2325], ["N", 0.3333, 0.5, 0.2325], ["N", 0.5, 0.8333, 0.2325], ["N", 0.5, 0.3333, 0.2325], ["N", 0.6667, 0.6667, 0.2325], ["N", 0.8333, 1.0, 0.2325], ["N", 0.6667, 0.1667, 0.2325], ["N", 0.8333, 0.5, 0.2325], ["N", 0.0, 0.8333, 0.2325], ["N", 1.0, 0.3333, 0.2325], ["H", 0.3333, 1.0, 0.254], ["H", 0.1667, 0.1667, 0.254], ["H", 0.3333, 0.5, 0.254], ["H", 0.5, 0.8333, 0.254], ["H", 0.6667, 0.6667, 0.254], ["H", 0.6667, 0.1667, 0.254], ["H", 0.8333, 0.5, 0.254], ["H", 0.0, 0.8333, 0.254], ["H", 1.0, 0.3333, 0.254], ["O", 0.9014, 0.7505, 0.7052], ["O", 0.5409, 0.6864, 0.921], ["Ga", 0.5997, 0.586, 0.7549], ["Ga", 0.1881, 0.6322, 0.8781], ["O", 0.8544, 0.5237, 0.8866], ["O", 0.1688, 0.9823, 0.675], ["Si", 0.3404, 0.5266, 0.6417], ["O", 0.8985, 0.1721, 0.6279], ["Ga", 0.0795, 0.2102, 0.7107], ["O", 0.9162, 0.0224, 0.8758], ["O", 0.3856, 0.8662, 0.7711], ["Si", 0.4574, 0.5274, 0.928], ["O", 0.0487, 0.9088, 0.8545], ["O", 0.9838, 0.5495, 0.7282], ["O", 0.8361, 0.235, 0.8623], ["O", 0.7695, 0.5445, 0.7591], ["O", 0.3702, 0.704, 0.8737], ["N", 0.6116, 0.7312, 0.7221], ["O", 0.354, 0.1329, 0.7708], ["Si", 0.4721, 0.7085, 0.8493], ["Ga", 0.1788, 0.1625, 0.9471], ["O", 0.5359, 0.4427, 0.9133], ["Ga", 0.7301, 0.7155, 0.6882], ["O", 0.6344, 0.9053, 0.7762], ["Ga", 0.0233, 0.3354, 0.6462], ["O", 0.8277, 0.1628, 0.9621], ["O", 0.8396, 0.6817, 0.9603], ["Si", 0.7394, 0.4993, 0.6518], ["O", 0.3056, 0.6662, 0.9619], ["O", 0.646, 0.0985, 0.6679], ["O", 0.5521, 0.0066, 0.9604], ["O", 0.9991, 0.2719, 0.911], ["Ga", 0.4149, 0.1506, 0.8105], ["Ga", 0.7855, 0.3742, 0.86], ["O", 0.4466, 0.6067, 0.7694], ["O", 0.7056, 0.8822, 0.9639], ["O", 0.6656, 0.3336, 0.9613], ["O", 0.4832, 0.2046, 0.6837], ["N", 0.778, 0.7209, 0.8805], ["O", 0.9073, 0.8525, 0.765], ["O", 0.1523, 0.8873, 0.7339], ["O", 0.3335, 0.5269, 0.6754], ["O", 0.2023, 0.3077, 0.7702], ["O", 0.2745, 0.967, 0.8231], ["Ga", 0.6754, 0.8187, 0.9001], ["Ga", 0.5141, 0.937, 0.8021], ["N", 0.774, 0.897, 0.6759], ["O", 0.0528, 0.9911, 0.9632], ["Ga", 0.4461, 0.6829, 0.6971], ["O", 0.1343, 0.7701, 0.9617], ["O", 0.3509, 0.1953, 0.9602], ["Ga", 0.018, 0.3101, 0.7691], ["O", 0.2959, 0.4504, 0.92], ["Si", 0.3419, 0.3896, 0.8375], ["Ga", 0.3255, 0.9727, 0.7529], ["Ga", 0.9932, 0.9013, 0.7307], ["O", 0.6707, 0.3094, 0.7197], ["Ga", 0.8437, 0.13, 0.891], ["Si", 0.6893, 0.0047, 0.9488], ["O", 0.3966, 0.3063, 0.8179], ["Ga", 0.0722, 0.0149, 0.8867], ["O", 0.4648, 0.5527, 0.8466], ["Ga", 0.315, 0.2581, 0.7506], ["O", 0.6661, 0.0383, 0.7257], ["O", 0.1125, 0.7292, 0.8589], ["O", 0.2536, 0.2928, 0.8637], ["O", 0.6587, 0.9183, 0.6265], ["Ga", 0.7471, 0.9472, 0.7124], ["Ga", 0.9994, 0.817, 0.9466], ["Si", 0.1647, 0.6465, 0.9479], ["Ga", 0.5252, 0.3434, 0.9469], ["O", 0.0324, 0.4979, 0.6308], ["O", 0.2006, 0.3791, 0.6297], ["Ga", 0.4803, 0.7786, 0.7532], ["N", 0.5764, 0.1262, 0.8094], ["O", 0.2263, 0.1874, 0.7176], ["Ga", 0.8705, 0.6886, 0.7845], ["Ga", 0.2827, 0.4891, 0.7853], ["O", 0.8594, 0.9378, 0.8181], ["Ga", 0.9036, 0.0383, 0.6541], ["O", 0.4762, 0.9985, 0.6305], ["O", 0.6285, 0.8246, 0.8611], ["O", 0.0452, 0.8587, 0.9094], ["O", 0.1281, 0.2823, 0.9643], ["O", 0.2305, 0.4268, 0.8213], ["Si", 0.1694, 0.9873, 0.6418], ["Ga", 0.812, 0.4181, 0.7436], ["Si", 0.5728, 0.9465, 0.6511], ["O", 0.8147, 0.6379, 0.6312], ["Ga", 0.7661, 0.8631, 0.7869], ["O", 0.6173, 0.3651, 0.8607], ["N", 0.6409, 0.5274, 0.6771], ["Ga", 0.9702, 0.6318, 0.6949], ["O", 0.4749, 0.8233, 0.6721], ["O", 0.8392, 0.3022, 0.7663], ["N", 0.1577, 0.7135, 0.6835], ["O", 0.1736, 0.1628, 0.9093], ["O", 0.145, 0.6448, 0.9149], ["O", 0.4816, 0.4851, 0.9609], ["Ga", 0.1658, 0.6794, 0.6465], ["Ga", 0.8166, 0.8603, 0.8514], ["Ga", 0.238, 0.8956, 0.6977], ["O", 0.3115, 0.6544, 0.6288], ["O", 0.4477, 0.7683, 0.8202], ["O", 0.1371, 0.5124, 0.7728], ["O", 0.4036, 0.9912, 0.717], ["N", 0.7128, 0.9944, 0.9141], ["O", 0.4783, 0.544, 0.6274], ["Ga", 0.5885, 0.1231, 0.7059], ["O", 0.0322, 0.4896, 0.961], ["Ga", 0.5349, 0.1822, 0.6489], ["O", 0.3095, 0.122, 0.6289], ["Ga", 0.9556, 0.7154, 0.8824], ["Si", 0.1237, 0.8451, 0.8333], ["Ga", 0.6682, 0.5191, 0.8819], ["Ga", 0.1456, 0.544, 0.7337], ["Ga", 0.1767, 0.3412, 0.8925], ["O", 0.8598, 0.4922, 0.6708], ["O", 0.9392, 0.0346, 0.7247], ["O", 0.0296, 0.9981, 0.6305], ["O", 0.0167, 0.2135, 0.6742], ["Ga", 0.0098, 0.3514, 0.8363], ["O", 0.3287, 0.6769, 0.7261], ["O", 0.6896, 0.6685, 0.7903], ["Ga", 0.7682, 0.2461, 0.8026], ["O", 0.0144, 0.7475, 0.8093], ["O", 0.942, 0.2317, 0.8052], ["O", 0.1108, 0.4455, 0.8683], ["Ga", 0.993, 0.3122, 0.9474], ["O", 0.8768, 0.4125, 0.825], ["O", 0.1595, 0.8397, 0.6278], ["N", 0.6538, 0.3487, 0.6316], ["O", 0.0569, 0.3453, 0.7287], ["Ga", 0.5597, 0.3774, 0.7026], ["O", 0.4878, 0.4104, 0.7368]]}, "structure_after_r2scan": {"lattice_angstrom": [[9.567, 5.524, 0.0], [-9.567, 5.524, 0.0], [0.0, 0.0, 47.431]], "sites_fractional": [["Ga", 0.9993, 0.4983, 0.5915], ["Ga", 0.1673, 0.8368, 0.5888], ["Ga", 0.9996, 0.9991, 0.5906], ["Ga", 0.1697, 0.3365, 0.5896], ["Ga", 0.3318, 0.6673, 0.5894], ["Ga", 0.3318, 0.1644, 0.5911], ["Ga", 0.4991, 0.5033, 0.5915], ["Ga", 0.6622, 0.8366, 0.5917], ["Ga", 0.4976, 0.9992, 0.5922], ["Ga", 0.6695, 0.3352, 0.5934], ["Ga", 0.8309, 0.6625, 0.5935], ["Ga", 0.8339, 0.1627, 0.5914], ["N", 0.1641, 0.6671, 0.5779], ["N", 0.333, 0.0008, 0.5763], ["N", 0.1648, 0.1675, 0.5778], ["N", 0.3329, 0.5019, 0.5763], ["N", 0.4958, 0.8329, 0.5773], ["N", 0.4991, 0.3346, 0.5791], ["N", 0.6678, 0.6705, 0.5792], ["N", 0.8342, 0.9978, 0.5776], ["N", 0.6686, 0.1663, 0.5788], ["N", 0.835, 0.5001, 0.5781], ["N", 0.9958, 0.8308, 0.5781], ["N", 0.0003, 0.3335, 0.5779], ["Ga", 0.166, 0.6664, 0.5365], ["Ga", 0.3342, 0.0005, 0.5362], ["Ga", 0.1666, 0.1667, 0.5366], ["Ga", 0.3337, 0.5003, 0.536], ["Ga", 0.4997, 0.8339, 0.5366], ["Ga", 0.5001, 0.3336, 0.5376], ["Ga", 0.6674, 0.6677, 0.5376], ["Ga", 0.8335, 0.9998, 0.5367], ["Ga", 0.6669, 0.1669, 0.5376], ["Ga", 0.8333, 0.5, 0.5372], ["Ga", 0.9983, 0.8323, 0.5369], ["Ga", 0.9997, 0.3334, 0.5368], ["N", 0.0, 0.5, 0.5233], ["N", 0.1667, 0.8333, 0.5233], ["N", 0.0, 0.0, 0.5233], ["N", 0.1667, 0.3333, 0.5233], ["N", 0.3333, 0.6667, 0.5233], ["N", 0.3333, 0.1667, 0.5233], ["N", 0.5, 0.5, 0.5233], ["N", 0.6667, 0.8333, 0.5233], ["N", 0.5, 0.0, 0.5233], ["N", 0.6667, 0.3333, 0.5233], ["N", 0.8333, 0.6667, 0.5233], ["N", 0.8333, 0.1667, 0.5233], ["Ga", 0.0, 0.5, 0.482], ["Ga", 0.1667, 0.8333, 0.482], ["Ga", 0.0, 0.0, 0.482], ["Ga", 0.1667, 0.3333, 0.482], ["Ga", 0.3333, 0.6667, 0.482], ["Ga", 0.3333, 0.1667, 0.482], ["Ga", 0.5, 0.5, 0.482], ["Ga", 0.6667, 0.8333, 0.482], ["Ga", 0.5, 0.0, 0.482], ["Ga", 0.6667, 0.3333, 0.482], ["Ga", 0.8333, 0.6667, 0.482], ["Ga", 0.8333, 0.1667, 0.482], ["N", 0.1667, 0.6667, 0.4685], ["N", 0.3333, 1.0, 0.4685], ["N", 0.1667, 0.1667, 0.4685], ["N", 0.3333, 0.5, 0.4685], ["N", 0.5, 0.8333, 0.4685], ["N", 0.5, 0.3333, 0.4685], ["N", 0.6667, 0.6667, 0.4685], ["N", 0.8333, 1.0, 0.4685], ["N", 0.6667, 0.1667, 0.4685], ["N", 0.8333, 0.5, 0.4685], ["N", 0.0, 0.8333, 0.4685], ["N", 1.0, 0.3333, 0.4685], ["Ga", 0.1667, 0.6667, 0.4273], ["Ga", 0.3333, 1.0, 0.4273], ["Ga", 0.1667, 0.1667, 0.4273], ["Ga", 0.3333, 0.5, 0.4273], ["Ga", 0.5, 0.8333, 0.4273], ["Ga", 0.5, 0.3333, 0.4273], ["Ga", 0.6667, 0.6667, 0.4273], ["Ga", 0.8333, 1.0, 0.4273], ["Ga", 0.6667, 0.1667, 0.4273], ["Ga", 0.8333, 0.5, 0.4273], ["Ga", 0.0, 0.8333, 0.4273], ["Ga", 1.0, 0.3333, 0.4273], ["N", 0.0, 0.5, 0.4138], ["N", 0.1667, 0.8333, 0.4138], ["N", 0.0, 0.0, 0.4138], ["N", 0.1667, 0.3333, 0.4138], ["N", 0.3333, 0.6667, 0.4138], ["N", 0.3333, 0.1667, 0.4138], ["N", 0.5, 0.5, 0.4138], ["N", 0.6667, 0.8333, 0.4138], ["N", 0.5, 0.0, 0.4138], ["N", 0.6667, 0.3333, 0.4138], ["N", 0.8333, 0.6667, 0.4138], ["N", 0.8333, 0.1667, 0.4138], ["Ga", 0.0, 0.5, 0.3725], ["Ga", 0.1667, 0.8333, 0.3725], ["Ga", 0.0, 0.0, 0.3725], ["Ga", 0.1667, 0.3333, 0.3725], ["Ga", 0.3333, 0.6667, 0.3725], ["Ga", 0.3333, 0.1667, 0.3725], ["Ga", 0.5, 0.5, 0.3725], ["Ga", 0.6667, 0.8333, 0.3725], ["Ga", 0.5, 0.0, 0.3725], ["Ga", 0.6667, 0.3333, 0.3725], ["Ga", 0.8333, 0.6667, 0.3725], ["Ga", 0.8333, 0.1667, 0.3725], ["N", 0.1667, 0.6667, 0.359], ["N", 0.3333, 1.0, 0.359], ["N", 0.1667, 0.1667, 0.359], ["N", 0.3333, 0.5, 0.359], ["N", 0.5, 0.8333, 0.359], ["N", 0.5, 0.3333, 0.359], ["N", 0.6667, 0.6667, 0.359], ["N", 0.8333, 1.0, 0.359], ["N", 0.6667, 0.1667, 0.359], ["N", 0.8333, 0.5, 0.359], ["N", 0.0, 0.8333, 0.359], ["N", 1.0, 0.3333, 0.359], ["H", 0.3333, 1.0, 0.3375], ["H", 0.1667, 0.1667, 0.3375], ["H", 0.3333, 0.5, 0.3375], ["H", 0.5, 0.8333, 0.3375], ["H", 0.6667, 0.6667, 0.3375], ["H", 0.6667, 0.1667, 0.3375], ["H", 0.8333, 0.5, 0.3375], ["H", 0.0, 0.8333, 0.3375], ["H", 1.0, 0.3333, 0.3375], ["Ga", 0.0011, 0.5004, 0.0015], ["Ga", 0.1649, 0.8282, 0.001], ["Ga", 0.0036, 0.9983, 0.0012], ["Ga", 0.1654, 0.3298, 0.0022], ["Ga", 0.3332, 0.6688, 0.0003], ["Ga", 0.3383, 0.1698, 0.9998], ["Ga", 0.4975, 0.503, 0.0003], ["Ga", 0.6699, 0.8373, 0.0001], ["Ga", 0.5045, 0.0005, 0.9989], ["Ga", 0.6675, 0.3337, 0.9989], ["Ga", 0.8316, 0.6661, 0.9984], ["Ga", 0.8319, 0.1658, 0.0025], ["N", 0.1661, 0.6652, 0.0149], ["N", 0.3345, 0.9991, 0.0115], ["N", 0.171, 0.1656, 0.0142], ["N", 0.3306, 0.5001, 0.0134], ["N", 0.5002, 0.8328, 0.0137], ["N", 0.5015, 0.337, 0.0134], ["N", 0.6657, 0.6678, 0.0128], ["N", 0.8401, 0.0029, 0.0145], ["N", 0.6666, 0.1687, 0.0143], ["N", 0.8344, 0.5007, 0.0128], ["N", 0.0003, 0.8307, 0.014], ["N", 0.9996, 0.3335, 0.0142], ["Ga", 0.1667, 0.6665, 0.0554], ["Ga", 0.334, 1.0, 0.054], ["Ga", 0.1674, 0.1661, 0.0551], ["Ga", 0.3334, 0.5006, 0.0548], ["Ga", 0.5002, 0.8335, 0.0545], ["Ga", 0.5005, 0.3339, 0.0545], ["Ga", 0.6669, 0.667, 0.0543], ["Ga", 0.8344, 0.0001, 0.0552], ["Ga", 0.6661, 0.1672, 0.0549], ["Ga", 0.833, 0.5001, 0.0542], ["Ga", 0.9996, 0.8325, 0.0548], ["Ga", 0.9997, 0.3335, 0.0553], ["N", 0.0, 0.5, 0.0683], ["N", 0.1667, 0.8333, 0.0683], ["N", 0.0, 0.0, 0.0683], ["N", 0.1667, 0.3333, 0.0683], ["N", 0.3333, 0.6667, 0.0683], ["N", 0.3333, 0.1667, 0.0683], ["N", 0.5, 0.5, 0.0683], ["N", 0.6667, 0.8333, 0.0683], ["N", 0.5, 0.0, 0.0683], ["N", 0.6667, 0.3333, 0.0683], ["N", 0.8333, 0.6667, 0.0683], ["N", 0.8333, 0.1667, 0.0683], ["Ga", 0.0, 0.5, 0.1095], ["Ga", 0.1667, 0.8333, 0.1095], ["Ga", 0.0, 0.0, 0.1095], ["Ga", 0.1667, 0.3333, 0.1095], ["Ga", 0.3333, 0.6667, 0.1095], ["Ga", 0.3333, 0.1667, 0.1095], ["Ga", 0.5, 0.5, 0.1095], ["Ga", 0.6667, 0.8333, 0.1095], ["Ga", 0.5, 0.0, 0.1095], ["Ga", 0.6667, 0.3333, 0.1095], ["Ga", 0.8333, 0.6667, 0.1095], ["Ga", 0.8333, 0.1667, 0.1095], ["N", 0.1667, 0.6667, 0.123], ["N", 0.3333, 1.0, 0.123], ["N", 0.1667, 0.1667, 0.123], ["N", 0.3333, 0.5, 0.123], ["N", 0.5, 0.8333, 0.123], ["N", 0.5, 0.3333, 0.123], ["N", 0.6667, 0.6667, 0.123], ["N", 0.8333, 1.0, 0.123], ["N", 0.6667, 0.1667, 0.123], ["N", 0.8333, 0.5, 0.123], ["N", 0.0, 0.8333, 0.123], ["N", 1.0, 0.3333, 0.123], ["Ga", 0.1667, 0.6667, 0.1643], ["Ga", 0.3333, 1.0, 0.1643], ["Ga", 0.1667, 0.1667, 0.1643], ["Ga", 0.3333, 0.5, 0.1643], ["Ga", 0.5, 0.8333, 0.1643], ["Ga", 0.5, 0.3333, 0.1643], ["Ga", 0.6667, 0.6667, 0.1643], ["Ga", 0.8333, 1.0, 0.1643], ["Ga", 0.6667, 0.1667, 0.1643], ["Ga", 0.8333, 0.5, 0.1643], ["Ga", 0.0, 0.8333, 0.1643], ["Ga", 1.0, 0.3333, 0.1643], ["N", 0.0, 0.5, 0.1778], ["N", 0.1667, 0.8333, 0.1778], ["N", 0.0, 0.0, 0.1778], ["N", 0.1667, 0.3333, 0.1778], ["N", 0.3333, 0.6667, 0.1778], ["N", 0.3333, 0.1667, 0.1778], ["N", 0.5, 0.5, 0.1778], ["N", 0.6667, 0.8333, 0.1778], ["N", 0.5, 0.0, 0.1778], ["N", 0.6667, 0.3333, 0.1778], ["N", 0.8333, 0.6667, 0.1778], ["N", 0.8333, 0.1667, 0.1778], ["Ga", 0.0, 0.5, 0.219], ["Ga", 0.1667, 0.8333, 0.219], ["Ga", 0.0, 0.0, 0.219], ["Ga", 0.1667, 0.3333, 0.219], ["Ga", 0.3333, 0.6667, 0.219], ["Ga", 0.3333, 0.1667, 0.219], ["Ga", 0.5, 0.5, 0.219], ["Ga", 0.6667, 0.8333, 0.219], ["Ga", 0.5, 0.0, 0.219], ["Ga", 0.6667, 0.3333, 0.219], ["Ga", 0.8333, 0.6667, 0.219], ["Ga", 0.8333, 0.1667, 0.219], ["N", 0.1667, 0.6667, 0.2325], ["N", 0.3333, 1.0, 0.2325], ["N", 0.1667, 0.1667, 0.2325], ["N", 0.3333, 0.5, 0.2325], ["N", 0.5, 0.8333, 0.2325], ["N", 0.5, 0.3333, 0.2325], ["N", 0.6667, 0.6667, 0.2325], ["N", 0.8333, 1.0, 0.2325], ["N", 0.6667, 0.1667, 0.2325], ["N", 0.8333, 0.5, 0.2325], ["N", 0.0, 0.8333, 0.2325], ["N", 1.0, 0.3333, 0.2325], ["H", 0.3333, 1.0, 0.254], ["H", 0.1667, 0.1667, 0.254], ["H", 0.3333, 0.5, 0.254], ["H", 0.5, 0.8333, 0.254], ["H", 0.6667, 0.6667, 0.254], ["H", 0.6667, 0.1667, 0.254], ["H", 0.8333, 0.5, 0.254], ["H", 0.0, 0.8333, 0.254], ["H", 1.0, 0.3333, 0.254], ["O", 0.9082, 0.7666, 0.7037], ["O", 0.5298, 0.6883, 0.9218], ["Ga", 0.5956, 0.5827, 0.752], ["Ga", 0.1663, 0.6269, 0.8773], ["O", 0.8927, 0.5179, 0.8871], ["O", 0.1651, 0.9844, 0.6756], ["Si", 0.3357, 0.52, 0.6423], ["O", 0.8975, 0.1727, 0.6285], ["Ga", 0.0576, 0.2027, 0.7127], ["O", 0.8996, 0.0154, 0.8788], ["O", 0.3767, 0.8642, 0.7731], ["Si", 0.4429, 0.5288, 0.9285], ["O", 0.0449, 0.9253, 0.8525], ["O", 0.9823, 0.5494, 0.7286], ["O", 0.8186, 0.2346, 0.8637], ["O", 0.7649, 0.5419, 0.7565], ["O", 0.3498, 0.6891, 0.8723], ["N", 0.6163, 0.7081, 0.7189], ["O", 0.3435, 0.1284, 0.7726], ["Si", 0.4655, 0.7031, 0.8507], ["Ga", 0.1735, 0.1628, 0.9464], ["O", 0.5159, 0.444, 0.9125], ["Ga", 0.7291, 0.7011, 0.6876], ["O", 0.6342, 0.9104, 0.7762], ["Ga", 0.0231, 0.3369, 0.6464], ["O", 0.8236, 0.1729, 0.9625], ["O", 0.8365, 0.6856, 0.9606], ["Si", 0.7496, 0.4914, 0.6521], ["O", 0.3056, 0.671, 0.9624], ["O", 0.6504, 0.0724, 0.6708], ["O", 0.5446, 0.0164, 0.9615], ["O", 0.9943, 0.2728, 0.9108], ["Ga", 0.4101, 0.1434, 0.8112], ["Ga", 0.7757, 0.383, 0.8624], ["O", 0.4541, 0.623, 0.7651], ["O", 0.6989, 0.893, 0.9639], ["O", 0.6601, 0.3432, 0.9608], ["O", 0.4935, 0.1922, 0.682], ["N", 0.7711, 0.7097, 0.8782], ["O", 0.9054, 0.8588, 0.765], ["O", 0.1394, 0.8708, 0.7355], ["O", 0.3206, 0.5081, 0.676], ["O", 0.2109, 0.3207, 0.7718], ["O", 0.267, 0.9625, 0.8229], ["Ga", 0.6576, 0.8314, 0.9022], ["Ga", 0.5142, 0.9315, 0.8029], ["N", 0.7579, 0.8974, 0.6742], ["O", 0.0496, 0.9917, 0.9629], ["Ga", 0.4393, 0.6594, 0.6983], ["O", 0.1324, 0.7729, 0.9618], ["O", 0.3466, 0.1994, 0.9598], ["Ga", 0.0271, 0.323, 0.772], ["O", 0.281, 0.4523, 0.9204], ["Si", 0.3472, 0.3892, 0.8378], ["Ga", 0.3079, 0.9645, 0.7555], ["Ga", 0.0042, 0.9234, 0.7315], ["O", 0.6671, 0.288, 0.7212], ["Ga", 0.8349, 0.1336, 0.8918], ["Si", 0.6823, 0.0174, 0.9497], ["O", 0.4043, 0.3049, 0.8198], ["Ga", 0.0604, 0.0088, 0.8869], ["O", 0.4772, 0.5474, 0.8529], ["Ga", 0.3059, 0.2512, 0.752], ["O", 0.5978, 0.9603, 0.7247], ["O", 0.1031, 0.7368, 0.859], ["O", 0.2463, 0.2931, 0.8628], ["O", 0.6615, 0.9128, 0.6259], ["Ga", 0.7286, 0.916, 0.7142], ["Ga", 0.9964, 0.8172, 0.9461], ["Si", 0.1655, 0.6509, 0.9479], ["Ga", 0.519, 0.3487, 0.9453], ["O", 0.033, 0.4993, 0.6312], ["O", 0.1962, 0.3743, 0.6296], ["Ga", 0.4785, 0.8028, 0.751], ["N", 0.5708, 0.1194, 0.8101], ["O", 0.1734, 0.1393, 0.7255], ["Ga", 0.8666, 0.6882, 0.7821], ["Ga", 0.3002, 0.5093, 0.7847], ["O", 0.8309, 0.9391, 0.8198], ["Ga", 0.9096, 0.0431, 0.6543], ["O", 0.4715, 0.0049, 0.6294], ["O", 0.6168, 0.8206, 0.864], ["O", 0.0309, 0.8509, 0.9086], ["O", 0.1213, 0.2801, 0.9644], ["O", 0.2737, 0.4628, 0.8212], ["Si", 0.1642, 0.9851, 0.6423], ["Ga", 0.8111, 0.4135, 0.7431], ["Si", 0.621, 0.916, 0.6586], ["O", 0.8167, 0.6308, 0.6315], ["Ga", 0.7571, 0.8569, 0.7874], ["O", 0.6084, 0.3704, 0.8637], ["N", 0.6447, 0.5133, 0.6767], ["Ga", 0.9727, 0.6398, 0.696], ["O", 0.4794, 0.7934, 0.6715], ["O", 0.842, 0.3044, 0.7674], ["N", 0.1597, 0.7161, 0.6844], ["O", 0.1655, 0.1607, 0.9087], ["O", 0.1515, 0.6529, 0.9151], ["O", 0.4718, 0.4869, 0.961], ["Ga", 0.1681, 0.6814, 0.6473], ["Ga", 0.8105, 0.8601, 0.8525], ["Ga", 0.232, 0.8963, 0.6986], ["O", 0.3078, 0.648, 0.6294], ["O", 0.4562, 0.7602, 0.8202], ["O", 0.145, 0.5224, 0.7735], ["O", 0.3893, 0.001, 0.7198], ["N", 0.6976, 0.0063, 0.9149], ["O", 0.4747, 0.5381, 0.6282], ["Ga", 0.5724, 0.1008, 0.7067], ["O", 0.0331, 0.4943, 0.9611], ["Ga", 0.5642, 0.1673, 0.6488], ["O", 0.29, 0.1223, 0.6283], ["Ga", 0.9357, 0.6965, 0.8831], ["Si", 0.1125, 0.8487, 0.8332], ["Ga", 0.6162, 0.527, 0.8757], ["Ga", 0.1462, 0.5487, 0.7342], ["Ga", 0.1707, 0.3418, 0.8916], ["O", 0.8708, 0.4933, 0.6724], ["O", 0.9107, 0.028, 0.7247], ["O", 0.0165, 0.9867, 0.6315], ["O", 0.0182, 0.214, 0.6749], ["Ga", 0.9793, 0.3457, 0.8392], ["O", 0.3277, 0.6794, 0.7251], ["O", 0.6852, 0.6634, 0.7886], ["Ga", 0.7593, 0.2444, 0.8028], ["O", 0.0014, 0.7487, 0.8094], ["O", 0.9454, 0.2409, 0.8074], ["O", 0.1056, 0.4426, 0.8667], ["Ga", 0.9921, 0.3174, 0.947], ["O", 0.8548, 0.4087, 0.8259], ["O", 0.1556, 0.8379, 0.6286], ["N", 0.6763, 0.3403, 0.6324], ["O", 0.0579, 0.3477, 0.7306], ["Ga", 0.5623, 0.3617, 0.7019], ["O", 0.4749, 0.3942, 0.7348]]}, "definitions": "The barrier for holes is the channel's valence edge less the insulator's, and that for electrons is the insulator's conduction edge less the channel's. By our own rule, the glass's valence edge passes over one filled level for every 20 anions, which in oxides usually puts it 0.2 to 0.7 eV under the highest, and with nitrogen can put it further. Its conduction edge passes over up to as many empty levels that are spread over fewer than ten atoms.", "run_times": ["r²SCAN and HSE06 on the channel's crystal (4 atoms): 11 s on 16 vCPUs (Intel Xeon).", "melt, quench and vibrations of the glass with PET-MAD, 6 runs (126 atoms): 2,310 to 6,948 s each on 4 vCPUs (AMD EPYC).", "r²SCAN relaxation of the glass in the DFT code, 6 runs (126 atoms): 260 to 411 s each on 16 vCPUs (Intel Xeon).", "levels of the glass in the DFT code, once with HSE06 and twice with dielectric-dependent PBE0, 6 runs (126 atoms): 639 to 1,216 s each on 16 vCPUs (Intel Xeon).", "melt and quench of the insulator on the channel with PET-MAD, 10 runs (303 atoms): 795 to 1,922 s each on 16 vCPUs (AMD EPYC, Intel Xeon).", "r²SCAN relaxation of the stack in the DFT code, 10 runs (393 atoms): 368 to 1,239 s each on 16 vCPUs (Intel Xeon)."]}